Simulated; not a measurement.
{"formula": "CrCoIr6", "space_group": "P4/mmm", "property": "Bader charges", "method": {"name": "r²SCAN, with Bader's analysis of the density", "program": "our DFT code", "known_error": "In our tests on over 100 crystals, our DFT code's and VASP's mean charges of an element differed by 0.01 e in the median, and by about 0.3 e at most, in perchlorates, where our DFT code's match a calculation with all the electrons."}, "notes": ["A Bader charge is not an oxidation state: in a salt it's usually smaller, and in an alloy it also counts how the atoms share the space.", "Our own script averages the atoms' charges, and gives any maximum of the density on a bond between two like atoms of a non-metal or metalloid to those atoms.", "Electrons between the atoms, as in an electride, count as an atom's unless the density has a maximum there.", "The values leave out spin–orbit coupling.", "The remaining notes are on the crystal's structure and ground state.", "r²SCAN puts the magnetic metals Cr, Fe and Co too low in energy beside many of their compounds, so one that has been made can seem unstable, most of all where that element is among its competing phases.", "r²SCAN can give a metal moments that are too large, or that the real one lacks, and can choose the wrong order."], "structure": {"cell": {"a": 5.374, "c": 3.79}, "sites": [["Cr", "1a", 0, 0, 0], ["Co", "1c", 0.5, 0.5, 0], ["Ir", "2f", 0, 0.5, 0], ["Ir", "4k", 0.2509, 0.2509, 0.5]], "relaxed_in": "r²SCAN", "starting_structure": "a calculated one from the Alexandria database"}, "values": {"mean_charges_e": {"Cr": 1.15, "Co": 0.62, "Ir": -0.3}, "mean_basin_volumes_Å3": {"Cr": 8.7, "Co": 9.3, "Ir": 15.2}}, "ground_state": {"method": "r²SCAN", "program": "our DFT code", "energy_above_hull_meV_per_atom": 33, "magnetic_order": "ferrimagnetic"}, "run_times": {"this_property": ["Our DFT code, r²SCAN single point with Bader charges (8 atoms, 784 k-points, spin-polarised): 2.0 min on 4 vCPUs (AMD EPYC)."]}}